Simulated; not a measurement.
{"formula": "KB5O7(OH)2", "space_group": "P2_1/c", "property": "orbital make-up of the electronic states", "method": {"name": "r²SCAN, with Löwdin's projections of the states", "program": "our DFT code", "known_error": "In our tests on 61 crystals, our DFT code and VASP agreed within 0.05 eV on a centre and 1 point on a share nine times in ten, but another choice of orbitals often changes a share by 10 to 60% of itself, and typically moves a centre by 0.1 eV, or by 0.3 for an early metal's d and 0.7 for a metal's p."}, "notes": ["Our DFT code projects the states on free atoms' orbitals, made orthogonal by Löwdin's method, and our own script averages over energy, so counts and shares are approximate.", "A shell's centre is the mean energy of the middle 80% of its filled states, over all its element's atoms, and its marks are the means around their 10% and 90% points. Its count includes its share of the bonds, so a formally empty shell has one too.", "What a shell has below the lowest energy that is counted, as in the 2s bands of N, O and F, is left out, so its count can be short.", "Energies are from the valence-band top, and states are counted down to −12 eV, or −17 for K 3p. A shell may have gaps between its marks, so its centre is a mean and needn't be a level. Weight in a distant band can pull a mark far out, and the centre too.", "The shares of the highest filled and the lowest empty state are means over any states that are degenerate with them. Those within 0.3 eV can differ, since a flatter band nearby can outweigh that state.", "The remaining notes are on the crystal's structure and ground state.", "The gap in r²SCAN is typically 20 to 30% too narrow, by our tests."], "caution": "Some of these results are doubtful; see the notes after them.", "values": {"filled_shells": {"K 3p": {"electrons_per_atom": 6.0, "centre_eV": -10.57, "lower_mark_eV": -10.6, "upper_mark_eV": -10.5}, "H 1s": {"electrons_per_atom": 0.4, "centre_eV": -6.54, "lower_mark_eV": -8.2, "upper_mark_eV": -3.6}, "B 2p": {"electrons_per_atom": 1.1, "centre_eV": -4.66, "lower_mark_eV": -7.3, "upper_mark_eV": -2.0}, "O 2p": {"electrons_per_atom": 4.9, "centre_eV": -2.88, "lower_mark_eV": -7.2, "upper_mark_eV": -0.5}}, "shares_within_0.3_eV_of_the_valence_band_top_percent": {"O 2p": 96, "B 2p": 3, "the rest": 1}, "shares_within_0.3_eV_of_the_conduction_band_bottom_percent": {"H 1s": 7, "O 2p": 2, "B 2p": 1, "the rest": 90}, "shares_of_the_highest_filled_state_percent": {"O 2p": 98, "B 2p": 1, "the rest": 1}, "shares_of_the_lowest_empty_state_percent": {"H 1s": 7, "O 2p": 1, "the rest": 92}}, "structure": {"cell": {"a": 7.676, "b": 9.05, "c": 12.277, "beta": 119.14}, "sites": [["K", "4e", 0.1517, 0.0761, 0.2654], ["H", "4e", 0.1929, 0.0895, 0.027], ["H", "4e", 0.4492, 0.5778, 0.6444], ["B", "4e", 0.0191, 0.7482, 0.536], ["B", "4e", 0.2587, 0.5634, 0.0751], ["B", "4e", 0.2785, 0.7028, 0.2533], ["B", "4e", 0.38, 0.6491, 0.4727], ["B", "4e", 0.4545, 0.1577, 0.5719], ["O", "4e", 0.0869, 0.7324, 0.6601], ["O", "4e", 0.0989, 0.6467, 0.9906], ["O", "4e", 0.1324, 0.1665, 0.0532], ["O", "4e", 0.2505, 0.6311, 0.3505], ["O", "4e", 0.3154, 0.0466, 0.5208], ["O", "4e", 0.3516, 0.5912, 0.198], ["O", "4e", 0.3572, 0.5623, 0.5565], ["O", "4e", 0.4242, 0.6748, 0.805], ["O", "4e", 0.4685, 0.2467, 0.4842]], "relaxed_in": "r²SCAN", "starting_structure": "a measured one from the Crystallography Open Database"}, "ground_state": {"method": "r²SCAN", "program": "our DFT code", "energy_above_hull_meV_per_atom": 0, "magnetic_order": "none"}, "notes_on_the_results": {"notes": ["The highest energy at which K 3p holds most of the states is −10.49 eV, and the next band begins 1.70 eV above that.", "The rest of the states lies in shells that aren't named, such as most elements' outer s, or in no orbital, as between the atoms. At the conduction-band bottom it is so large that the named shells are a poor description. Most metals' empty p shells aren't projected on, so their neighbours' counts and shares take in part of that weight."]}, "run_times": {"this_property": ["Our DFT code, r²SCAN single point with density of states (68 atoms, 36 k-points, 288-point k-mesh for the density of states): 3.1 min on 16 vCPUs (AMD EPYC)."]}}